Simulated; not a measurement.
{"formula": "Y2Pt4AgAl3", "space_group": "P-4m2", "property": "plasma frequency and Fermi velocity", "method": {"name": "r²SCAN", "program": "The DFT code and BoltzTraP2 26.3.1", "known_error": "In our tests on 28 metals, its plasma frequencies missed the measured ones by 13% in the median and were mostly too high, most of all in the magnets Fe and FeSn, at 1.7 and 2.6 times the measured."}, "notes": ["BoltzTraP2 interpolated the bands from 693 irreducible k-points. The sums over the Fermi surface are at 300 K, without spin–orbit coupling. The plasma frequency is Drude's, unscreened. All electrons are taken to have one mean free path λ, which isn't calculated. Correlations that make electrons heavier are left out."], "structure": {"cell": {"a": 4.048, "c": 11.323}, "sites": [["Y", "2g", 0, 0.5, 0.2539], ["Pt", "1a", 0, 0, 0], ["Pt", "1b", 0.5, 0.5, 0], ["Pt", "2g", 0, 0.5, 0.6596], ["Ag", "1c", 0.5, 0.5, 0.5], ["Al", "1d", 0, 0, 0.5], ["Al", "2g", 0, 0.5, 0.8736]], "relaxed_in": "r²SCAN", "starting_structure": "a calculated one from the Alexandria database"}, "values": {"plasma_frequency_eV": 4.15, "rms_fermi_velocity_1e5_m_per_s": 5.18, "resistivity_times_mean_free_path_1e-16_ohm_m2": 15.8, "lowest_plasma_frequency_eV": 3.54, "highest_plasma_frequency_eV": 4.42, "resistivity_times_mean_free_path_along_best_axis_1e-16_ohm_m2": 13.5, "resistivity_times_mean_free_path_along_worst_axis_1e-16_ohm_m2": 23.6}, "ground_state": {"method": "r²SCAN", "program": "dft", "energy_above_hull_meV_per_atom": 93, "magnetic_order": "none"}, "notes_on_the_results": {"notes": ["The plasma frequency is 4.42 eV in the ab plane and 3.54 along c, with a root mean square of 4.15. On their own k-mesh, these sums have 0.46 states per eV and atom at the Fermi level.", "The resistivity times λ is 13.5 × 10⁻¹⁶ Ω m² in the ab plane and 23.6 along c, with a harmonic mean of 15.8."]}, "run_times": {"this_property": ["r²SCAN single point with band energies (10 atoms, 256 k-points, bands at 50 k-points): 38 s on 4 vCPUs (Intel Xeon).", "r²SCAN single point with band energies, 6 runs (10 atoms, 256 k-points): from 11 s (bands at 288 k-points) to 44 s (bands at 693 k-points) on 16 vCPUs, summing to 2.5 min.", "BoltzTraP2, band interpolation and Boltzmann transport, 4 runs (10 atoms, 8 bands): from 9 s (50 irreducible k-points) to 13 s (693 irreducible k-points) on 4 vCPUs (AMD EPYC), summing to 43 s.", "Together these used 46 vCPU-minutes."]}}